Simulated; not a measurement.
{"formula": "NaCeCl4", "space_group": "P-1", "property": "magnetic ground state among collinear orders", "method": {"name": "r²SCAN+U (U = 1 eV on Ce)", "program": "dft", "known_error": "On oxides and halides of Ce and uranium we have tested it on only two measured magnets, which are too few to give its error."}, "notes": ["The moments are spins alone, and a site's is that within a sphere whose radius is about 0.4 of its atom's shortest bond.", "The electrons with a U may settle in several states, and this is the lowest that a search found in this cell. The moment on Ce is the spin alone, without the orbital moment, which opposes the spin and is usually larger.", "In our tests on UO₂, CeO₂ and CeF₃, the gap in r²SCAN+U was about 1 to 3 eV too narrow (against the measured gaps in Chen and Kaltsoyannis, J. Phys. Chem. C 126, 11426, 2022; Lukens et al., Chemical Science, 2023; and Itoh et al., Journal of Luminescence, 2009)."], "caution": "Some of these results are doubtful; see the notes after them.", "values": {"magnetic_order": "ferromagnetic", "kind_of_order_is_decided_in_this_method": false, "net_moment_μB_per_formula_unit": 1.0, "magnetisation_T": 0.071, "site_moments_μB": {"Ce": 0.98}, "list_of_orders": [{"order": "spins opposed in none of the Ce–Ce pairs at 4.42 Å, all at 4.47 Å, all at 4.68 Å and all at 7.06 Å", "energy_meV_per_magnetic_atom": -0.1}, {"order": "spins opposed in none of the Ce–Ce pairs at 4.42 Å, all at 4.47 Å, all at 4.68 Å and none at 7.06 Å", "energy_meV_per_magnetic_atom": -0.1}, {"order": "spins opposed in none of the Ce–Ce pairs at 4.42 Å, none at 4.47 Å, all at 4.68 Å and none at 7.06 Å", "energy_meV_per_magnetic_atom": -0.1}, {"order": "spins opposed in none of the Ce–Ce pairs at 4.42 Å, none at 4.47 Å, all at 4.68 Å and all at 7.06 Å", "energy_meV_per_magnetic_atom": -0.1}, {"order": "spins opposed in all of the Ce–Ce pairs at 4.42 Å, all at 4.47 Å, all at 4.68 Å and all at 7.06 Å", "energy_meV_per_magnetic_atom": 0.0}, {"order": "parallel spins", "energy_meV_per_magnetic_atom": 0}]}, "structure": {"cell": {"a": 6.797, "b": 6.918, "c": 7.056, "alpha": 89.84, "beta": 88.45, "gamma": 80.22}, "sites": [["Na", "2i", 0.2248, 0.1867, 0.04], ["Ce", "2i", 0.2146, 0.702, 0.4446], ["Cl", "2i", 0.056, 0.4937, 0.7519], ["Cl", "2i", 0.0755, 0.9928, 0.7259], ["Cl", "2i", 0.4084, 0.7976, 0.1297], ["Cl", "2i", 0.4213, 0.3087, 0.375]], "relaxed_in": "r²SCAN+U (U = 1 eV on Ce)", "starting_structure": "a guess, made by putting other elements into another crystal's structure, and relaxing or resizing it with learned potentials"}, "ground_state": {"method": "r²SCAN+U", "program": "dft", "energy_above_hull_meV_per_atom": 26}, "notes_on_the_results": {"notes": ["By their coarse meshes of k-points, the list's energies can be several meV off.", "The lowest orders that were compared lie within 1 meV per magnetic atom of each other, so in this method the crystal would order only below about 10 K, if at all, unless other pairs of spins couple more strongly.", "Learned potentials relaxed some other structures of this formula and put them higher, and DFT didn't calculate them, so one may still be lower.", "The magnetic order is undecided, since the lowest states are too close to rank with confidence. One of them has opposed spins and no net moment, and the values are for another.", "This is the lowest state found from 17 collinear starts. The list's distances and energies, per Ce, are from rougher runs with fewer k-points, on the structure relaxed from parallel spins. The differences below zero are too small for those runs to tell, and the lowest had no final run. The gap depends on the order: in r²SCAN+U and on the same k-points, another state, with opposed spins and no net moment, has a gap that is 0.11 eV wider. The list leaves out further states, from 0.0 up."]}}